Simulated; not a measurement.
{"formula": "SrIn6Sn5", "space_group": "Immm", "property": "Bader charges", "method": {"name": "r²SCAN, with Bader's analysis of the density", "program": "our DFT code", "known_error": "In our tests on over 100 crystals, our DFT code's and VASP's mean charges of an element differed by 0.01 e in the median, and by about 0.3 e at most, in perchlorates, where our DFT code's match a calculation with all the electrons."}, "notes": ["Sites are numbered by element in the order of the structure's list, and are given only where an element's atoms differ by 0.05 e or more.", "A Bader charge is not an oxidation state: in a salt it's usually smaller, and in an alloy it also counts how the atoms share the space.", "Our own script averages the atoms' charges, and gives any maximum of the density on a bond between two like atoms of a non-metal or metalloid to those atoms.", "Electrons between the atoms, as in an electride, count as an atom's unless the density has a maximum there.", "The values leave out spin–orbit coupling.", "The remaining notes are on the crystal's structure and ground state.", "r²SCAN puts grey tin, the reference for Sn, about 0.1 eV per atom too far below white tin, the metal (against the real difference in Mehl et al., arXiv:2010.07168). So a metal's formation energy can be about 0.1 eV too high for each Sn atom, as our fit to measured intermetallics also finds, with a wide scatter. That changes its energy above the hull only where elemental Sn is a competing phase."], "structure": {"cell": {"a": 4.387, "b": 10.287, "c": 14.745}, "sites": [["Sr", "2a", 0, 0, 0], ["In", "4h", 0, 0.2321, 0.5], ["In", "8l", 0, 0.2477, 0.1691], ["Sn", "2d", 0.5, 0, 0.5], ["Sn", "4i", 0, 0, 0.3432], ["Sn", "4j", 0.5, 0, 0.1914]], "relaxed_in": "r²SCAN", "starting_structure": "a calculated one from the Alexandria database"}, "values": {"mean_charges_e": {"Sr": 1.33, "In": -0.04, "Sn": -0.22}, "charges_of_unlike_sites_e": {"In1": -0.11, "In2": 0.0, "Sn1": -0.15, "Sn2": -0.14, "Sn3": -0.34}, "mean_basin_volumes_Å3": {"Sr": 20.9, "In": 27.6, "Sn": 29.2}}, "ground_state": {"method": "r²SCAN", "program": "our DFT code", "energy_above_hull_meV_per_atom": 117, "magnetic_order": "none"}, "run_times": {"this_property": ["Our DFT code, r²SCAN single point with Bader charges (12 atoms, 288 k-points): 15 s on 16 vCPUs (AMD EPYC)."]}}